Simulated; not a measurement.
{"formula": "Sr3Cu2In3", "space_group": "C2/m", "property": "relaxed structure and formation energy", "method": {"name": "r²SCAN", "program": "dft", "known_error": "On alloys and other crystals with few anions or none in our tests, it missed measured formation enthalpies by 0.05 eV per atom and volumes by 1.5% on average. Its competing phases and elements may have used any of our builds. Put on one zero, their energies agreed within 0.13 meV per atom in nine of ten, but about one magnetic run in fifty ended in another state."}, "notes": ["A learned potential took the relaxation's first steps, and DFT finished it. No distortion of lower symmetry was looked for, except any that an order of spins or orbitals brings, so the crystal may be unstable against one.", "The hull is built from a list of measured and predicted phases of these elements, in the same method. Most of those were relaxed by a learned potential and then loosely by DFT, which in a few left the potential's cell as it was.", "In our tests the cohesive energies of 22 transition metals missed by 0.4 eV per atom on average, and a compound carries its elements' errors in proportion.", "The states at the Fermi level are averaged over about 0.1 eV.", "A label such as Sr1 counts that element's sites, in the structure's order.", "The formation energy is relative to fcc Sr (ferromagnetic in r²SCAN, unlike the real metal; the moments lower that metal by about 8 meV per Sr atom), fcc Cu and tetragonal In.", "Our list of phases has no other structure of this formula, so none was compared."], "structure": {"cell": {"a": 18.318, "b": 4.394, "c": 5.676, "beta": 100.16}, "sites": [["Sr", "2a", 0, 0, 0], ["Sr", "4i", 0.1563, 0, 0.5709], ["Cu", "4i", 0.2267, 0, 0.0856], ["In", "2d", 0, 0.5, 0.5], ["In", "4i", 0.3533, 0, 0.9217]], "relaxed_in": "r²SCAN", "before_relaxation": {"source": "a calculated one from the Alexandria database", "space_group": "C2/m", "cell": {"a": 18.656, "b": 4.364, "c": 5.744, "beta": 99.96}, "sites": [["Sr", "2a", 0, 0, 0], ["Sr", "4i", 0.1569, 0, 0.5738], ["Cu", "4i", 0.2281, 0, 0.0911], ["In", "2d", 0, 0.5, 0.5], ["In", "4i", 0.3553, 0, 0.9214]]}}, "values": {"formation_energy_eV_per_atom": -0.375, "energy_above_hull_meV_per_atom": 49, "cohesive_energy_eV_per_atom": 2.92, "band_gap_eV": 0.0, "states_at_fermi_level_per_eV_per_atom": 0.48, "unenhanced_sommerfeld_coefficient_mJ_per_K2_per_mol_of_atoms": 1.14, "density_g_per_cm3": 5.42, "volume_Å3_per_atom": 28.11, "magnetic_order": "none", "dimensions_of_bonding": 3, "is_polar": false, "nearest_neighbours_Å": {"Cu–Cu": 2.61, "Cu–In": 2.64, "Sr–Cu": 2.98, "Sr–In": 3.44}, "neighbours": {"Sr1": "8 In (4 at 3.44 and 4 at 3.59 Å) and 4 Sr (2 at 3.93 and 2 at 4.07 Å)", "Sr2": "4 Cu (1 at 2.98, 1 at 3.24 and 2 at 3.43 Å), 7 In at 3.54 to 3.80 Å and 2 Sr at 3.93 and 4.07 Å", "Cu": "2 Cu at 2.61 Å, 3 In (2 at 2.64 and 1 at 2.65 Å) and 4 Sr (1 at 2.98, 1 at 3.24 and 2 at 3.43 Å)", "In1": "8 Sr (4 at 3.57 and 4 at 3.59 Å)", "In2": "3 Cu (2 at 2.64 and 1 at 2.65 Å) and 7 Sr at 3.44 to 3.80 Å"}, "shortest_distances_of_other_pairs_Å": {"In–In": 3.86}, "lowest_mixture_of_other_formulas": [{"formula": "SrIn", "space_group": "Fdd2", "share_of_atoms": 0.673, "formation_energy_eV_per_atom": -0.564, "structure_is_from": "the Materials Project"}, {"formula": "SrCu13", "space_group": "Fm-3c", "share_of_atoms": 0.269, "formation_energy_eV_per_atom": -0.031, "structure_is_by_analogy": true}, {"formula": "SrIn2", "space_group": "P6_3/mmc", "share_of_atoms": 0.058, "formation_energy_eV_per_atom": -0.621, "structure_is_from": "the Materials Project"}], "energy_above_that_mixture_meV_per_atom": 49}, "notes_on_the_results": {"notes": ["The relaxed crystal is itself among the listed phases, one from Alexandria.", "No moments survive from a start with parallel spins."]}, "run_times": {"relaxation_and_ground_state": ["The learned potential PET-MAD, first guess at the structure, which DFT may not use (8 atoms): 12 s on 4 vCPUs (AMD EPYC).", "r²SCAN single point, 3 runs (8 atoms): from 14 s (144 k-points, light settings) to 25 s (144 k-points, spin-polarised, light settings) on 4 vCPUs (AMD EPYC), summing to 57 s.", "r²SCAN single point (8 atoms, 450 k-points): 10 s on 16 vCPUs (AMD EPYC).", "r²SCAN relaxation, 2 runs (8 atoms): 16 s (196 k-points, 6 steps) and 20 s (450 k-points, 4 steps) on 16 vCPUs (AMD EPYC).", "r²SCAN single point with band energies (8 atoms, 225 k-points, bands at 282 k-points): 19 s on 16 vCPUs (AMD EPYC).", "Together these used 22 vCPU-minutes."]}}